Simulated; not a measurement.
{"formula": "ScNiGaN", "space_group": "P4/nmm", "property": "electric field gradients and quadrupole couplings", "method": {"name": "r²SCAN", "program": "our DFT code", "known_error": "In our tests on 74 crystals, 83 quadrupole couplings of various elements lay typically 10% from the measured ones, and within 25% four times in five, though small ones can be far off."}, "notes": ["The gradients are for atoms at rest. Vzz is the tensor's principal value of largest size. A coupling is the size of eQVzz/h, for the isotope's tabulated quadrupole moment Q (Stone, IAEA, INDC(NDS)-0833, 2021).", "The gradient at Ni is less sure than the known error says. In our repeats of gradients over 0.3 × 10²¹ V/m² that passed our other checks, our DFT code's and VASP's sizes differed by over a quarter at 17 of 48 sites of Ni and 12 of 44 of Ir, against 4% of all others."], "caution": "Some of these results are doubtful; see the notes after them.", "structure": {"origin_choice": 2, "cell": {"a": 3.341, "c": 9.269}, "sites": [["Sc", "2c", 0.25, 0.25, 0.3842], ["Ni", "2a", 0.75, 0.25, 0], ["Ga", "2c", 0.25, 0.25, 0.8226], ["N", "2c", 0.25, 0.25, 0.61]], "relaxed_in": "r²SCAN", "starting_structure": "a guess, made by putting other elements into a structure that a learned potential had relaxed, and scaling its cell"}, "values": {"sites": {"Sc": {"Vzz_1e21_V_per_m2": 0.72, "asymmetry": 0.0, "isotope": "45Sc", "quadrupole_coupling_size_MHz": 3.86, "highest_NQR_line_MHz": 0.826}, "Ni": {"Vzz_1e21_V_per_m2": 3.49, "asymmetry": 0.0, "isotope": "61Ni", "quadrupole_coupling_size_MHz": 13.7, "highest_NQR_line_MHz": 6.84}, "Ga": {"Vzz_1e21_V_per_m2": -6.04, "asymmetry": 0.0, "Vzz_axis": "along c (towards a neighbouring N)", "isotope": "69Ga", "quadrupole_coupling_size_MHz": 25.0, "highest_NQR_line_MHz": 12.5}, "N": {"Vzz_1e21_V_per_m2": 0.79, "asymmetry": 0.0, "isotope": "14N", "quadrupole_coupling_size_MHz": 0.389, "highest_NQR_line_MHz": 0.292}}}, "ground_state": {"method": "r²SCAN", "program": "our DFT code", "energy_above_hull_meV_per_atom": 364, "magnetic_order": "none"}, "notes_on_the_results": {"notes": ["By Löwdin's projections, Ga's p orbital along the axis of Vzz holds 0.72 electrons, and the two across it 0.79 each on average. These counts move charge from anions to cations, so they compare only between sites with like neighbours, and to about 0.03 electron. In our tests an imbalance of under 0.2 electron followed the gradient poorly.", "At Sc, Ni and N, a coarser mesh of k-points may change the gradient by up to a quarter, or by 0.04 × 10²¹ V/m² where it is small.", "The remaining notes are on the crystal's structure and ground state.", "The crystal's relaxation moved far from the starting structure."]}, "run_times": {"this_property": ["Our DFT code, r²SCAN single point with electric field gradients (8 atoms, 3,888 k-points): 20 s on 16 vCPUs (AMD EPYC).", "Our DFT code, r²SCAN single point with electric field gradients (8 atoms, 1,800 k-points): 26 s on 4 vCPUs (AMD EPYC).", "Our DFT code, r²SCAN single point (8 atoms, 864 k-points): 24 s on 4 vCPUs (AMD EPYC).", "Together these used 8.7 vCPU-minutes."]}}